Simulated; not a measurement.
{"formula": "NiGa", "space_group": "P6/mmm", "property": "Bader charges", "method": {"name": "r²SCAN, with Bader's analysis of the density", "program": "our DFT code", "known_error": "In our tests on over 100 crystals, our DFT code's and VASP's mean charges of an element differed by 0.01 e in the median, and by about 0.3 e at most, in perchlorates, where our DFT code's match a calculation with all the electrons."}, "notes": ["Sites are numbered by element in the order of the structure's list, and are given only where an element's atoms differ by 0.05 e or more.", "A Bader charge is not an oxidation state: in a salt it's usually smaller, and in an alloy it also counts how the atoms share the space.", "Our own script averages the atoms' charges, and gives any maximum of the density on a bond between two like atoms of a non-metal or metalloid to those atoms.", "Electrons between the atoms, as in an electride, count as an atom's unless the density has a maximum there."], "values": {"mean_charges_e": {"Ni": -0.36, "Ga": 0.36}, "charges_of_unlike_sites_e": {"Ga1": 0.44, "Ga2": 0.32}, "mean_basin_volumes_Å3": {"Ni": 12.5, "Ga": 15.2}}, "structure": {"cell": {"a": 4.911, "c": 3.983}, "sites": [["Ni", "3f", 0.5, 0, 0], ["Ga", "1a", 0, 0, 0], ["Ga", "2d", "1/3", "2/3", 0.5]], "relaxed_in": "r²SCAN", "starting_structure": "a calculated one from the Alexandria database"}, "ground_state": {"method": "r²SCAN", "program": "our DFT code", "energy_above_hull_meV_per_atom": 0, "magnetic_order": "none"}, "run_times": {"this_property": ["Our DFT code, r²SCAN single point with Bader charges (6 atoms, 1,300 k-points): 14 s on 4 vCPUs (AMD EPYC)."]}}